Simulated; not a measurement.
{"material": "amorphous SiO₂/largely crystalline HfO₂ with an oxide layer of 75% Ta and 25% Lu", "family": "dipole layers between amorphous silica and largely crystalline hafnia", "design": {"dopant": "Lu", "codopant": "Ta", "share": 75}, "added_cations_1e14_per_cm2": {"Lu": 1.81, "Ta": 5.44}, "method": "Learned potentials made this structure. NEP89 quenched the two films, and PET-MAD relaxed them, and then, with every mass set to 25 u, melted the middle of the stack at 5000 K, held it at 3200 K for 4.5 ps, cooled it to 1400 K in 9 ps and then to 100 K, and relaxed it. r²SCAN at 500 eV (PAW, Γ point, dipole correction) then relaxed it for up to 12 steps, towards 0.12 eV/Å. Atoms tagged 0 stayed where the potentials put them, and those tagged 2 moved as one body. The undoped stacks' and crystalline oxides' values were calculated beforehand in the DFT code, with the same PAW files. A threshold shift is the vacuum step of a blank, which is the same stack with a layer of HfO₂, less this stack's.", "check_against_measurements": "This method missed its check: for six elements, differences between mean shifts were 0.32 V off, where 0.25 was allowed and predicting no change gives 0.44. That supports a large change's direction, and not its size. The other quantities are unchecked. No measured shift was compared for Lu.", "limits": "There is no silicon channel, gate metal or fixed charge, and the layer was put at the interface by hand. The potentials have no explicit long-range electrostatics. PET-MAD's energies favour large dipoles more than r²SCAN's do, so it probably exaggerates differences between layers. The slab's free faces can set its gap. The melt's height is fixed by an assumed volume for each oxide, which the added thickness mostly repeats.", "note": "This is one small glass. Its step scatters from glass to glass by 0.6 to 1.2 V, depending on the layer, so only the mean of many is a prediction. A state's shares are as the DFT code divides it among the atoms, and another division would give other shares.", "zero_of_the_shifts": "The blank only adds HfO₂ to HfO₂, which should shift nothing, yet its vacuum step lies 0.26 ± 0.05 V from that of the stack with no layer, for an unknown cause. So the zero of these shifts is unsure by about that much, and those from the blank were mostly more negative than the measured ones.", "threshold_shift_of_all_cells_V": {"mean": 0.035, "standard_error": 0.078, "cells": 127, "mean_from_the_stack_with_no_layer": 0.296}, "r2SCAN": {"vacuum_step_hafnia_less_silica_eV": -1.171, "slab_gap_eV": 4.315, "highest_filled_state_shares": {"O": 0.96, "Si": 0.0, "Hf": 0.04, "Ta": 0.0, "Lu": 0.0}, "lowest_empty_state_shares": {"O": 0.37, "Si": 0.0, "Hf": 0.11, "Ta": 0.5, "Lu": 0.02}, "threshold_shift_V": 0.173, "largest_force_left_eV_per_angstrom": 0.092, "dopants": {"Lu": {"effective_coordination_number": 5.67, "oxygen_bond_angstrom": 2.207, "share_of_its_oxygens_on_Si": 0.1, "share_of_its_oxygens_on_Hf": 0.4}, "Ta": {"effective_coordination_number": 5.2, "oxygen_bond_angstrom": 1.944, "share_of_its_oxygens_on_Si": 0.14, "share_of_its_oxygens_on_Hf": 0.61}}, "Si_O_Si_bridges": 45, "oxygens_on_one_Si": 6, "O_O_bonds": 0}, "structure_from_the_learned_potentials": {"cell_angstrom": [10.5, 10.5, 30.0], "elements": "O O Si Si Si Si O Si O O O Si O O O O O O O O Si Si Si Si O O O O O O O Si O O O O O O Si O Si O O O Si Si Si Si O O Si Si Si O O O Si O O O O O O Si Si Si O O O O O O Hf O O O Hf O Hf O O Hf Hf O Hf O O O O Hf O Hf Hf O O O O O O O O O O O O O O O O Hf O O Hf Hf O Hf O O O O Hf Hf Hf O Hf Hf Hf Hf O O O O O O Hf O O O O Hf Hf O O Hf O O Ta O Ta O O O O O O O O O O O Ta O Ta O Lu Ta Lu Ta O O", "tags": "01000011111001110101001001000010001001101101101111101111101100010011000011211122222122212221112211222121211111121222211212121221121122211211212111111111111111111111111111", "positions_angstrom": [[1.488, 1.186, 7.132], [3.625, 1.431, 10.084], [5.208, 3.607, 6.476], [2.001, 6.512, 8.697], [0.108, 1.765, 7.826], [2.524, 10.424, 6.906], [0.218, 3.655, 11.253], [8.054, 0.941, 12.281], [3.211, 3.414, 11.575], [6.006, 9.508, 12.756], [6.898, 2.122, 12.266], [10.142, 4.735, 8.126], [2.964, 9.984, 8.424], [9.502, 8.562, 10.66], [4.788, 9.662, 10.352], [8.092, 0.403, 13.831], [0.076, 7.246, 5.332], [9.438, 7.894, 13.223], [6.92, 10.474, 6.344], [5.399, 10.143, 17.104], [5.449, 0.636, 6.678], [6.545, 5.991, 6.617], [4.094, 4.737, 11.666], [3.738, 6.014, 6.341], [5.057, 3.62, 8.092], [6.574, 3.739, 10.117], [7.717, 6.801, 5.861], [5.443, 2.107, 5.999], [2.614, 6.814, 5.508], [1.752, 9.341, 5.974], [2.362, 7.167, 10.087], [5.653, 4.68, 9.155], [9.348, 0.839, 7.317], [1.266, 7.563, 7.7], [6.814, 8.129, 10.669], [9.539, 5.99, 7.305], [3.376, 6.123, 7.926], [4.189, 7.878, 11.922], [9.528, 4.717, 10.995], [9.103, 8.836, 6.447], [5.489, 8.739, 11.454], [0.126, 1.69, 9.451], [10.342, 3.314, 7.346], [9.509, 1.535, 11.966], [6.803, 3.672, 11.719], [9.23, 7.217, 6.261], [3.064, 1.835, 11.533], [9.855, 8.135, 14.773], [4.553, 5.288, 10.192], [9.157, 4.563, 9.416], [0.199, 2.062, 11.031], [4.172, 0.146, 9.303], [2.725, 7.235, 11.658], [8.235, 4.408, 11.941], [10.13, 6.154, 11.351], [2.284, 9.789, 16.993], [10.241, 7.68, 11.839], [7.96, 9.428, 8.541], [1.517, 1.394, 11.663], [7.776, 0.002, 10.994], [6.523, 4.466, 6.05], [3.907, 4.44, 5.913], [3.986, 0.092, 6.158], [8.032, 9.13, 10.163], [1.427, 7.761, 6.084], [8.323, 10.082, 7.115], [5.514, 4.391, 12.43], [3.006, 5.765, 12.284], [5.176, 6.732, 6.15], [1.083, 5.178, 8.737], [6.45, 5.825, 8.268], [5.37, 0.556, 8.298], [7.409, 1.744, 20.556], [2.057, 8.125, 20.417], [7.515, 4.331, 22.846], [8.108, 2.149, 16.037], [5.643, 9.759, 19.122], [9.997, 3.586, 17.218], [7.516, 8.112, 24.224], [0.52, 6.865, 22.643], [4.015, 4.337, 22.855], [5.766, 5.447, 23.129], [4.013, 8.115, 24.23], [1.29, 4.324, 15.222], [5.766, 0.203, 23.137], [0.515, 4.336, 22.855], [9.265, 1.566, 24.617], [2.301, 5.709, 21.039], [2.264, 1.571, 24.625], [4.015, 2.867, 24.248], [5.765, 1.568, 24.615], [0.284, 6.846, 20.5], [7.495, 6.972, 20.459], [5.965, 3.281, 17.54], [2.265, 9.263, 24.661], [2.265, 4.015, 24.668], [3.913, 3.211, 18.997], [3.901, 8.536, 18.821], [9.262, 4.011, 24.666], [0.518, 9.59, 22.845], [4.008, 1.618, 22.662], [5.823, 5.694, 20.999], [2.264, 6.82, 24.608], [7.425, 0.328, 19.135], [7.514, 1.613, 22.66], [4.26, 0.746, 18.951], [2.238, 3.076, 20.92], [9.131, 5.749, 21.014], [0.655, 5.351, 19.228], [5.649, 4.372, 19.333], [0.288, 1.641, 15.508], [4.003, 6.866, 22.644], [9.181, 9.685, 19.143], [0.517, 8.113, 24.23], [5.767, 9.259, 24.656], [2.265, 0.209, 23.142], [7.515, 9.586, 22.838], [9.125, 10.311, 17.123], [7.13, 5.787, 18.69], [4.013, 9.59, 22.845], [5.122, 0.351, 13.921], [0.515, 2.866, 24.249], [4.692, 1.702, 17.102], [9.266, 6.816, 24.597], [0.827, 1.544, 20.426], [9.265, 5.447, 23.129], [2.265, 5.453, 23.134], [3.964, 7.162, 20.51], [5.702, 0.444, 21.0], [5.768, 4.013, 24.667], [3.773, 9.709, 14.742], [7.882, 3.234, 19.346], [5.763, 6.819, 24.595], [0.517, 1.618, 22.662], [7.515, 2.864, 24.245], [2.373, 0.487, 21.02], [9.346, 0.8, 20.796], [9.264, 9.256, 24.655], [0.447, 7.06, 15.265], [8.026, 3.667, 17.34], [9.267, 0.203, 23.138], [8.028, 5.359, 16.304], [7.514, 6.86, 22.641], [3.994, 1.847, 20.596], [5.814, 7.217, 16.462], [9.115, 8.311, 20.68], [1.881, 6.037, 15.987], [5.776, 8.193, 20.512], [9.118, 0.702, 15.533], [1.345, 7.958, 12.206], [10.485, 9.652, 14.842], [1.286, 2.663, 18.731], [0.071, 8.028, 18.669], [3.335, 6.646, 15.162], [8.536, 8.026, 15.722], [0.652, 10.43, 19.111], [7.615, 8.272, 18.562], [5.729, 2.977, 20.787], [5.434, 1.672, 15.29], [2.787, 1.893, 16.336], [7.494, 7.011, 16.999], [2.315, 4.601, 17.388], [1.811, 8.86, 18.594], [3.972, 5.651, 19.185], [1.917, 0.182, 15.178], [2.281, 4.423, 19.454], [4.056, 8.4, 16.45], [1.193, 3.102, 16.682], [3.764, 1.161, 12.801], [2.197, 7.287, 17.443]]}, "structure_after_r2SCAN": {"cell_angstrom": [10.5, 10.5, 30.0], "elements": "O O Si Si Si Si O Si O O O Si O O O O O O O O Si Si Si Si O O O O O O O Si O O O O O O Si O Si O O O Si Si Si Si O O Si Si Si O O O Si O O O O O O Si Si Si O O O O O O Hf O O O Hf O Hf O O Hf Hf O Hf O O O O Hf O Hf Hf O O O O O O O O O O O O O O O O Hf O O Hf Hf O Hf O O O O Hf Hf Hf O Hf Hf Hf Hf O O O O O O Hf O O O O Hf Hf O O Hf O O Ta O Ta O O O O O O O O O O O Ta O Ta O Lu Ta Lu Ta O O", "tags": "01000011111001110101001001000010001001101101101111101111101100010011000011211122222122212221112211222121211111121222211212121221121122211211212111111111111111111111111111", "positions_angstrom": [[1.488, 1.186, 7.132], [3.584, 1.464, 10.001], [5.208, 3.607, 6.476], [2.001, 6.512, 8.697], [0.108, 1.765, 7.826], [2.524, 10.424, 6.906], [0.232, 3.659, 11.276], [8.074, 0.964, 12.233], [3.227, 3.456, 11.519], [6.045, 9.5, 12.759], [6.909, 2.132, 12.182], [10.142, 4.735, 8.126], [2.964, 9.984, 8.424], [9.538, 8.537, 10.553], [4.806, 9.731, 10.398], [7.989, 0.502, 13.806], [0.076, 7.246, 5.332], [9.429, 8.089, 13.111], [6.92, 10.474, 6.344], [5.441, 10.481, 16.921], [5.449, 0.636, 6.678], [6.545, 5.991, 6.617], [4.115, 4.77, 11.658], [3.738, 6.014, 6.341], [5.057, 3.62, 8.092], [6.591, 3.757, 10.104], [7.717, 6.801, 5.861], [5.443, 2.107, 5.999], [2.614, 6.814, 5.508], [1.752, 9.341, 5.974], [2.368, 7.164, 10.082], [5.653, 4.68, 9.155], [9.348, 0.839, 7.317], [1.266, 7.563, 7.7], [6.821, 8.143, 10.65], [9.539, 5.99, 7.305], [3.376, 6.123, 7.926], [4.212, 7.88, 11.877], [9.551, 4.73, 11.012], [9.103, 8.836, 6.447], [5.511, 8.758, 11.456], [0.157, 1.697, 9.46], [10.342, 3.314, 7.346], [9.56, 1.516, 11.984], [6.815, 3.702, 11.702], [9.23, 7.217, 6.261], [3.122, 1.876, 11.477], [9.857, 8.428, 14.639], [4.573, 5.317, 10.186], [9.177, 4.58, 9.434], [0.245, 2.068, 11.044], [4.172, 0.146, 9.303], [2.743, 7.251, 11.649], [8.25, 4.416, 11.946], [10.14, 6.167, 11.393], [2.252, 10.122, 16.798], [10.263, 7.722, 11.782], [7.96, 9.428, 8.541], [1.574, 1.43, 11.709], [7.83, 0.003, 10.968], [6.523, 4.466, 6.05], [3.907, 4.44, 5.913], [3.986, 0.092, 6.158], [8.051, 9.121, 10.144], [1.427, 7.761, 6.084], [8.323, 10.082, 7.115], [5.532, 4.416, 12.421], [3.022, 5.786, 12.285], [5.176, 6.732, 6.15], [1.083, 5.178, 8.737], [6.45, 5.825, 8.268], [5.37, 0.556, 8.298], [7.42, 2.118, 20.368], [2.053, 8.502, 20.239], [7.509, 4.758, 22.662], [8.143, 2.416, 15.875], [5.643, 10.148, 18.946], [10.018, 3.958, 16.952], [7.51, 8.539, 24.041], [0.514, 7.292, 22.46], [4.009, 4.764, 22.672], [5.76, 5.875, 22.946], [4.007, 8.542, 24.047], [1.388, 4.635, 15.028], [5.76, 0.63, 22.954], [0.509, 4.763, 22.672], [9.259, 1.993, 24.434], [2.309, 6.101, 20.85], [2.258, 1.998, 24.441], [4.009, 3.294, 24.065], [5.759, 1.995, 24.432], [0.283, 7.221, 20.317], [7.494, 7.352, 20.287], [5.97, 3.627, 17.376], [2.259, 9.69, 24.478], [2.259, 4.442, 24.485], [3.896, 3.616, 18.843], [3.889, 8.928, 18.652], [9.256, 4.438, 24.483], [0.512, 10.017, 22.662], [4.002, 2.045, 22.478], [5.792, 6.098, 20.811], [2.258, 7.248, 24.425], [7.438, 0.664, 18.979], [7.508, 2.04, 22.476], [4.296, 1.151, 18.749], [2.21, 3.477, 20.74], [9.127, 6.136, 20.832], [0.626, 5.708, 19.05], [5.618, 4.774, 19.134], [0.313, 1.921, 15.375], [3.997, 7.293, 22.461], [9.194, 10.043, 19.032], [0.511, 8.54, 24.046], [5.761, 9.686, 24.473], [2.259, 0.636, 22.959], [7.509, 10.013, 22.655], [9.179, 10.617, 17.01], [7.134, 6.137, 18.541], [4.008, 10.017, 22.662], [5.307, 0.507, 13.857], [0.509, 3.293, 24.066], [4.73, 2.045, 16.876], [9.26, 7.243, 24.413], [0.82, 1.933, 20.242], [9.259, 5.874, 22.945], [2.259, 5.88, 22.95], [3.973, 7.549, 20.328], [5.688, 0.848, 20.816], [5.762, 4.44, 24.484], [3.844, 9.987, 14.644], [7.993, 3.531, 19.127], [5.757, 7.246, 24.412], [0.511, 2.045, 22.479], [7.509, 3.291, 24.062], [2.384, 0.899, 20.828], [9.345, 1.169, 20.646], [9.258, 9.683, 24.471], [0.418, 7.334, 15.152], [8.048, 3.967, 17.138], [9.261, 0.63, 22.955], [8.008, 5.689, 16.151], [7.508, 7.287, 22.458], [3.997, 2.245, 20.403], [5.821, 7.56, 16.336], [9.132, 8.687, 20.552], [1.897, 6.361, 15.828], [5.778, 8.589, 20.325], [9.157, 0.95, 15.413], [1.361, 7.989, 12.169], [10.516, 9.934, 14.653], [1.283, 3.011, 18.534], [0.059, 8.386, 18.505], [3.322, 7.026, 14.987], [8.547, 8.383, 15.594], [0.654, 10.788, 18.968], [7.664, 8.599, 18.421], [5.758, 3.373, 20.559], [5.48, 1.994, 15.087], [2.827, 2.22, 16.134], [7.505, 7.342, 16.857], [2.32, 4.937, 17.225], [1.794, 9.222, 18.416], [3.96, 6.058, 18.982], [1.989, 0.509, 14.952], [2.269, 4.814, 19.281], [4.046, 8.695, 16.332], [1.219, 3.423, 16.49], [3.94, 1.23, 12.676], [2.189, 7.608, 17.3]]}, "run_times": ["melt and quench of 2 cells with the learned potential PET-MAD, 64 runs (170 atoms): 3,289 to 6,056 s each on 4 vCPUs (AMD EPYC, Intel Xeon).", "r²SCAN relaxation, 127 runs (170 atoms): 133 to 1,243 s each on 16 vCPUs (AMD EPYC, Intel Xeon).", "HSE06 single point, 4 runs (170 atoms): 658 to 1,104 s each on 16 vCPUs (AMD EPYC, Intel Xeon)."]}